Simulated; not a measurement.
{"formula": "RbTlRe2O8", "space_group": "P-3m1", "property": "band gap", "method": {"name": "HSE06, without phonons or spin–orbit coupling, but for the values that name the coupling", "program": "dft"}, "notes": ["The change that spin–orbit coupling makes to the gap is from HSE06 made self-consistent with it."], "caution": "The crystal's structure or ground state is in some doubt; see the notes after the results.", "structure": {"cell": {"a": 6.094, "c": 8.482}, "sites": [["Rb", "1a", 0, 0, 0], ["Tl", "1b", 0, 0, 0.5], ["Re", "2d", "1/3", "2/3", 0.1911], ["O", "2d", "1/3", "2/3", 0.9874], ["O", "6i", 0.1786, 0.8214, 0.2585]], "relaxed_in": "r²SCAN+rVV10", "starting_structure": "a calculated one from the Alexandria database"}, "values": {"band_gap_eV": 4.76, "gap_type": "indirect", "valence_top_at": "H", "conduction_bottom_at": "L", "least_direct_gap_eV": 4.85, "least_direct_gap_at": "L", "band_gap_with_spin_orbit_eV": 4.68, "gap_type_with_spin_orbit": "indirect, but nearly direct", "least_direct_gap_with_spin_orbit_eV": 4.7}, "ground_state": {"method": "r²SCAN+rVV10", "program": "dft", "energy_above_hull_meV_per_atom": 76, "band_gap_eV": 4.0, "band_gap_with_spin_orbit_eV": 3.91, "magnetic_order": "none"}, "notes_on_the_results": {"notes": ["The remaining notes are on the crystal's structure and ground state.", "The crystal lies 76 meV per atom above another structure of this formula, one from our own calculations in space group I-4."], "on_the_method": {"known_error": "In our tests on 35 oxides of early transition metals to which it gave over 4 eV, HSE06's gap was always wider than the measured one, mostly an edge of absorption, by 1.0 eV on average."}}, "run_times": {"this_property": ["HSE06 single point with band energies, 2 runs (12 atoms, 18 k-points): 11 s (bands at 1 k-point) and 18 s (bands at 2 k-points) on 16 vCPUs (Intel Xeon).", "HSE06+SOC single point with band energies (12 atoms, 18 k-points, bands at 1 k-point): 75 s on 16 vCPUs (Intel Xeon).", "Together these used 28 vCPU-minutes."]}}